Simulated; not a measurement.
{"formula": "C6H6CdINO3", "space_group": "P-1", "property": "spin–orbit splittings at the band edges", "method": {"name": "r²SCAN with spin–orbit coupling", "program": "dft", "known_error": "In our tests on 11 semiconductors with no atom heavier than tellurium, r²SCAN's split-off energies were typically 5% under the measured ones (in Carrier and Wei, arXiv:cond-mat/0403409), while its gaps are usually too narrow, and its spin splittings have had only one test against measurement (Sakano et al., arXiv:1205.3005)."}, "notes": ["The bands, and so the gap, were made self-consistent with spin–orbit coupling, with no atom moved.", "The crystal has an inversion, which with time reversal keeps every level twofold, so no band's spins are split.", "Coordinates of k are in the reciprocal axes of the conventional cell.", "The remaining notes are on the crystal's structure and ground state.", "The gap in r²SCAN+rVV10 is typically 20 to 30% too narrow, by our tests.", "With spin–orbit coupling a gap in r²SCAN+rVV10 is usually too narrow, so it needn't be nearer the real one than the gap without."], "values": {"r²SCAN_gap_without_the_coupling_eV": 3.46, "r²SCAN_gap_with_the_coupling_eV": 3.33, "valence_top_at": "zone-boundary point k = (0, 0.5, −0.5)", "conduction_bottom_at": "zone-boundary point k = (0, 0, 0.5)", "valence_spin_splitting_meV": 0, "valence_spin_splitting_coefficient_α_eV_Å": 0, "conduction_spin_splitting_meV": 0, "conduction_spin_splitting_coefficient_α_eV_Å": 0}, "structure": {"cell": {"a": 7.363, "b": 7.991, "c": 8.86, "alpha": 104.05, "beta": 93.16, "gamma": 114.25}, "sites": [["N", "2i", 0.2124, 0.3476, 0.1998], ["H", "2i", 0.1553, 0.2045, 0.3699], ["H", "2i", 0.2699, 0.4706, 0.0179], ["H", "2i", 0.2897, 0.9255, 0.9436], ["H", "2i", 0.3254, 0.2036, 0.8434], ["H", "2i", 0.3631, 0.1194, 0.5264], ["H", "2i", 0.3854, 0.322, 0.6205], ["Cd", "2i", 0.2009, 0.614, 0.361], ["C", "2i", 0.1949, 0.2001, 0.2532], ["C", "2i", 0.2116, 0.8888, 0.2318], ["C", "2i", 0.2234, 0.0462, 0.1651], ["C", "2i", 0.2583, 0.3476, 0.0554], ["C", "2i", 0.2687, 0.0454, 0.0145], ["C", "2i", 0.2873, 0.1987, 0.9592], ["O", "2i", 0.1959, 0.735, 0.1412], ["O", "2i", 0.2191, 0.9169, 0.3809], ["O", "2i", 0.4451, 0.2332, 0.6173], ["I", "2i", 0.245, 0.5766, 0.6741]], "relaxed_in": "r²SCAN+rVV10", "starting_structure": "a measured one from the Crystallography Open Database"}, "ground_state": {"method": "r²SCAN+rVV10", "program": "dft", "energy_above_hull_meV_per_atom": 163, "magnetic_order": "none"}, "notes_on_the_results": {"notes": ["Without the coupling, neither edge is a threefold level that lies clear of the other bands, so no split-off energy is given."]}, "run_times": {"this_property": ["r²SCAN single point, 2 runs (36 atoms): 9 s (3×3×3 k-mesh) and 12 s (96 k-points) on 16 vCPUs (AMD EPYC).", "r²SCAN single point with band energies, 2 runs (36 atoms, 3×3×3 k-mesh): 14 s (bands at 51 k-points) and 23 s (bands at 106 k-points) on 16 vCPUs (AMD EPYC).", "r²SCAN+SOC single point with band energies (36 atoms, 3×3×3 k-mesh, with a search for the band edges over many further k-points): 41 s on 16 vCPUs (AMD EPYC).", "Together these used 26 vCPU-minutes."]}}